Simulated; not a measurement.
{"formula": "HfZr3Bi2P2", "space_group": "P3m1", "property": "relaxed structure and formation energy", "method": {"name": "r²SCAN", "program": "our DFT code", "known_error": "On compounds other than oxides and halides in our tests, it missed measured formation enthalpies by 0.06 eV per atom and volumes by 1.6% on average. Its competing phases and elements may have used one too. Put on one zero, their energies agreed within 0.13 meV per atom in nine of ten, but about one magnetic run in fifty ended in another state."}, "notes": ["A learned potential took the relaxation's first steps, and DFT finished it. No distortion of lower symmetry was looked for, except any that an order of spins or orbitals brings, so the crystal may be unstable against one.", "The hull is built from a list of measured and predicted phases of these elements, in the same method. Most of those were relaxed by a learned potential and then loosely by DFT, which in a few left the potential's cell as it was.", "In our tests the cohesive energies of 22 transition metals missed by 0.4 eV per atom on average, and a compound carries its elements' errors in proportion.", "Without spin–orbit coupling, which lowers free atoms of Tl, Pb, Bi and Po, the cohesive energy is too high.", "The states at the Fermi level are averaged over about 0.1 eV.", "A label such as Zr1 counts that element's sites, in the structure's order.", "Our list of phases has no other structure of this formula, so none was compared."], "values": {"formation_energy_eV_per_atom": -1.071, "energy_above_hull_meV_per_atom": 0, "cohesive_energy_eV_per_atom": 5.42, "band_gap_eV": 0.0, "states_at_fermi_level_per_eV_per_atom": 0.25, "unenhanced_sommerfeld_coefficient_mJ_per_K2_per_mol_of_atoms": 0.6, "density_g_per_cm3": 8.87, "volume_Å3_per_atom": 21.82, "magnetic_order": "none", "formation_energy_with_spin_orbit_eV_per_atom": -1.06, "band_gap_with_spin_orbit_eV": 0.0, "states_at_fermi_level_with_spin_orbit_per_eV_per_atom": 0.24, "dimensions_of_bonding": 3, "is_polar": true, "nearest_neighbours_Å": {"Hf–P": 2.58, "Zr–P": 2.6, "Hf–Bi": 3.01, "Zr–Bi": 3.03}, "neighbours": {"Hf": "3 P at 2.58 Å, 3 Bi at 3.01 Å and 3 Zr at 3.46 Å", "Zr1 and Zr2": "3 P at 2.60 Å, 3 Bi at 3.03 to 3.04 Å and 3 Zr at 3.49 Å", "Zr3": "3 P at 2.61 Å, 3 Bi at 3.03 Å and 3 Hf at 3.46 Å", "Bi1": "6 Zr (3 at 3.03 and 3 at 3.04 Å) [trigonal prism]", "Bi2": "3 Hf at 3.01 Å and 3 Zr at 3.03 Å", "P1": "6 Zr at 2.60 Å [PZr₆ octahedron, angles 84 to 96°]", "P2": "3 Hf at 2.58 Å and 3 Zr at 2.61 Å [PHf₃Zr₃ octahedron, angles 84 to 97°]"}, "shortest_distances_of_other_pairs_Å": {"Hf–Hf": 3.86, "Bi–Bi": 3.86}, "lowest_mixture_of_other_formulas": [{"formula": "Zr2BiP", "space_group": "P6_3/mmc", "share_of_atoms": 0.5, "formation_energy_eV_per_atom": -1.121, "structure_is_by_analogy": true}, {"formula": "HfZrBiP", "space_group": "P6_3mc", "share_of_atoms": 0.5, "formation_energy_eV_per_atom": -1.021, "structure_is_from": "OQMD"}], "energy_above_that_mixture_meV_per_atom": 0}, "structure": {"cell": {"a": 3.86, "c": 13.527}, "sites": [["Hf", "1a", 0, 0, 0], ["Zr", "1a", 0, 0, 0.3017], ["Zr", "1b", "1/3", "2/3", 0.4999], ["Zr", "1b", "1/3", "2/3", 0.8043], ["Bi", "1a", 0, 0, 0.6523], ["Bi", "1b", "1/3", "2/3", 0.1495], ["P", "1c", "2/3", "1/3", 0.4008], ["P", "1c", "2/3", "1/3", 0.9045]], "relaxed_in": "r²SCAN", "before_relaxation": {"source": "a calculated one from the Open Quantum Materials Database", "space_group": "P3m1", "cell": {"a": 3.857, "c": 13.634}, "sites": [["Hf", "1a", 0, 0, 0], ["Zr", "1a", 0, 0, 0.3032], ["Zr", "1b", "1/3", "2/3", 0.5004], ["Zr", "1b", "1/3", "2/3", 0.8052], ["Bi", "1a", 0, 0, 0.6527], ["Bi", "1b", "1/3", "2/3", 0.1503], ["P", "1c", "2/3", "1/3", 0.4019], ["P", "1c", "2/3", "1/3", 0.9049]]}}, "notes_on_the_results": {"notes": ["The values with spin–orbit coupling rest on a further run, with no atom moved. All the others leave it out. In our tests on six compounds, our DFT code and VASP differed by 0.01 eV per atom on average in the coupling's effect on the formation energy. The coupling's change in the states at the Fermi level is only rough, above all near a band's edge, since its tetrahedra aren't corrected for the bands' curvature.", "Through its 3 P, Hf shares edges with 3 Zr, and corners with 6 Hf (Hf–P–Hf 97°) and 3 Zr. Through their 3 P, Zr1 and Zr2 each share edges with 3 Zr, and corners with 9 Zr (Zr–P–Zr 96 to 180°). Through its 3 P, Zr3 shares edges with 3 Hf, and corners with 3 Hf and 6 Zr (Zr–P–Zr 95°). That count leaves out Bi.", "The formation energy is relative to hcp Hf, ω-Zr (lower in r²SCAN than its usual form), rhombohedral Bi and black P (measured enthalpies usually start from red P or else from white P, which lies higher).", "No lower state came from starting with parallel spins.", "Its electrons could fill whole bands, but these overlap the next by at least 0.74 eV."]}, "run_times": {"relaxation_and_ground_state": ["The learned potential PET-MAD, first guess at the structure, which DFT may not use (8 atoms): 16 s on 4 vCPUs (Intel Xeon).", "Our DFT code, r²SCAN single point, 5 runs (8 atoms): from 11 s (225 k-points, light settings) to 28 s (676 k-points) on 4 vCPUs (AMD EPYC), summing to 97 s.", "Our DFT code, r²SCAN relaxation (8 atoms, 225 k-points, 4 steps): 21 s on 4 vCPUs (AMD EPYC).", "Our DFT code, r²SCAN single point with band energies, 2 runs (8 atoms, 300 k-points): 16 s (bands at 178 k-points) and 28 s (bands at 523 k-points) on 16 vCPUs (AMD EPYC).", "Our DFT code, r²SCAN single point with band energies, 2 runs (8 atoms, 300 k-points, bands at 21 k-points): 19 to 22 s each on 4 vCPUs (AMD EPYC).", "Our DFT code, r²SCAN single point with density of states (8 atoms, 144 k-points, 1,152-point k-mesh for the density of states): 26 s on 4 vCPUs (AMD EPYC).", "Our DFT code, r²SCAN+SOC single point with density of states (8 atoms, 144 k-points, 1,152-point k-mesh for the density of states): 34 s on 16 vCPUs (AMD EPYC).", "Together these used 34 vCPU-minutes."]}}